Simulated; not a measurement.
{"formula": "MnMoS4", "space_group": "Cmm2", "property": "effective masses", "method": {"name": "r²SCAN+rVV10 without spin–orbit coupling or phonons, as the bare bands' conductivity masses, averaged over each edge's carriers at 300 K", "program": "The DFT code and BoltzTraP2 26.3.1", "known_error": "We have no test on magnets, whose masses depend strongly on the functional."}, "notes": ["The layers lie in the ac plane.", "A carrier's mass is the harmonic mean over directions.", "The distance to the next band is the least at one k-point, among the states within 0.1 eV of the edge.", "The moments are held in their order, which a real crystal may have lost at 300 K. Another order, even of nearly the same energy, can halve or double a heavy mass.", "The remaining notes are on the crystal's structure and ground state.", "r²SCAN+rVV10 can choose the wrong magnetic order, or give one to a crystal that really has none."], "caution": "Some of these results are doubtful; see the notes after them.", "values": {"electron_mass_mₑ": 1.1, "electron_masses_by_direction_mₑ": {"along c": 0.96, "along a": 1.0, "along b": 1.6}, "electron_mass_within_layers_mₑ": 0.98, "electron_density_of_states_mass_mₑ": 1.6, "effective_density_of_conduction_states_at_300_K_per_cm3": 5.3e+19, "distance_to_the_next_conduction_band_of_its_spin_eV": 0.09, "hole_mass_mₑ": 1.2, "hole_masses_by_direction_mₑ": {"along b": 0.92, "along c": 1.4, "along a": 1.5}, "hole_mass_within_layers_mₑ": 1.4, "hole_density_of_states_mass_mₑ": 1.2, "effective_density_of_valence_states_at_300_K_per_cm3": 3.4e+19, "distance_to_the_next_valence_band_of_its_spin_eV": 0.43}, "structure": {"cell": {"a": 3.231, "b": 12.236, "c": 5.384}, "sites": [["Mn", "2a", 0, 0, 0], ["Mo", "2b", 0, 0.5, 0.4942], ["S", "4e", 0, 0.1227, 0.6728], ["S", "4e", 0, 0.3798, 0.1503]], "relaxed_in": "r²SCAN+rVV10", "starting_structure": "a calculated one from the Open Quantum Materials Database"}, "ground_state": {"method": "r²SCAN+rVV10", "program": "dft", "energy_above_hull_meV_per_atom": 188, "magnetic_order": "antiferromagnetic"}, "notes_on_the_results": {"notes": ["The gap of these bands, 0.12 eV, is well under HSE06's, 0.23, but HSE06 can overstate the gaps of such compounds, so either may be the nearer.", "The real crystal may be a metal, without these band edges.", "The magnetic cell is twice as large as the crystal's primitive cell. That folds the bands, so the next band can be the same one, brought from another wavevector.", "The remaining notes are on the crystal's structure and ground state.", "Calculated moments can open a gap as narrow as this crystal's in one that is really a metal, as r²SCAN's do in TaSe₂, though a real gap may also be wider."]}, "run_times": {"this_property": ["r²SCAN+rVV10 single point with band energies, 6 runs (12 atoms, 400 k-points, spin-polarised): from 13 s (bands at 1 k-point) to 56 s (bands at 257 k-points) on 16 vCPUs (AMD EPYC), summing to 3.8 min.", "BoltzTraP2, band interpolation and Boltzmann transport (12 atoms, 8 bands, 551 irreducible k-points): 6 s on 4 vCPUs (Intel Xeon).", "Together these used 61 vCPU-minutes."]}}